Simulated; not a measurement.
{"formula": "CuS3Br", "space_group": "Pmna", "property": "spin–orbit splittings at the band edges", "method": {"name": "r²SCAN with spin–orbit coupling", "program": "dft", "known_error": "In our tests on 11 semiconductors with no atom heavier than tellurium, r²SCAN's split-off energies were typically 5% under the measured ones (in Carrier and Wei, arXiv:cond-mat/0403409), while its gaps are usually too narrow, and its spin splittings have had only one test against measurement (Sakano et al., arXiv:1205.3005)."}, "notes": ["The bands, and so the gap, were made self-consistent with spin–orbit coupling, with no atom moved.", "The crystal has an inversion, which with time reversal keeps every level twofold, so no band's spins are split.", "Coordinates of k are in the reciprocal axes of the conventional cell.", "The remaining notes are on the crystal's structure and ground state.", "r²SCAN binds monovalent Cu in halides too weakly against divalent Cu and the metal, by 0.3 to 0.5 eV for each Cu atom in our tests against measurement. So it makes the real CuCl, CuBr and CuI unstable, and halides with less Cu too stable.", "r²SCAN puts Cu's and Ag's filled d levels too high, so such a compound's gap is typically 0.6 to 1.1 eV too narrow, and can close."], "structure": {"cell": {"a": 13.243, "b": 4.669, "c": 7.333}, "sites": [["Cu", "4g", 0.25, 0.3024, 0.25], ["S", "4h", 0, 0.3435, 0.2445], ["S", "8i", 0.1222, 0.43, 0.8602], ["Br", "4e", 0.3193, 0, 0]], "relaxed_in": "r²SCAN", "starting_structure": "a guess, made by putting other elements into another crystal's structure, and relaxing or resizing it with learned potentials"}, "values": {"r²SCAN_gap_without_the_coupling_eV": 1.52, "r²SCAN_gap_with_the_coupling_eV": 1.51, "valence_top_at": "zone-boundary point k = (0, 0.5, 0)", "conduction_bottom_at": "zone-boundary point k = (0.5, 0, 0.5)", "valence_spin_splitting_meV": 0, "valence_spin_splitting_coefficient_α_eV_Å": 0, "conduction_spin_splitting_meV": 0, "conduction_spin_splitting_coefficient_α_eV_Å": 0}, "ground_state": {"method": "r²SCAN", "program": "dft", "energy_above_hull_meV_per_atom": 42, "magnetic_order": "none"}, "notes_on_the_results": {"notes": ["Without the coupling, neither edge is a threefold level that lies clear of the other bands, so no split-off energy is given."]}, "run_times": {"this_property": ["r²SCAN+SOC single point with band energies (20 atoms, 24 k-points, with a search for the band edges over many further k-points): 28 s on 16 vCPUs (Intel Xeon)."]}}